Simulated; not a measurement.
{"formula": "SiS2", "space_group": "Ibam", "property": "lattice thermal conductivity", "of": {"temperature_K": 600}, "method": {"name": "the phonons' Boltzmann equation with three-phonon, four-phonon and isotope scattering, and wave-like tunnelling between branches, on forces from r²SCAN+rVV10", "program": "The DFT code, phono3py 4.13 and FourPhonon 1.3, with our own scripts for the force constants", "known_error": "In our test of r²SCAN+rVV10 near 300 K on 14 crystals of layers or chains, and none of molecules, it was typically a factor of 1.4 from the measured value, and mostly too high."}, "notes": ["The conductivity is a mean over directions, for the perfect lattice as it is at 0 K, whether or not that survives to this temperature.", "The force constants were fitted to the forces in 156 randomly displaced supercells, with Born charges found by perturbation theory with r²SCAN.", "The strongest bonds set the cubic forces' share, which says little of a loosely held atom.", "The carriers' medians are weighted by the heat that each mode carries, and that of the free path needn't be the product of the other two. These medians follow whichever modes still carry the heat, so more scattering can raise them.", "Branches are counted from the lowest at each wavevector.", "The phonons' mesh has 2,366 wavevectors, and a listed mode's share of the heat is that of all its equivalent wavevectors together. The modes nearest Γ also stand for the longer waves that the mesh misses, so their shares, and those of the lowest frequencies, depend on the mesh. The four-phonon rates are sampled at random, so the lifetime and share of a mode that is scattered mostly that way can be far off.", "Tunnelling between branches is in the conductivity, and is left out of the shares of the heat and of the medians. Tunnelling isn't calculated again for any figure in grains, with one isotope or without four-phonon scattering.", "The grains' walls are taken to scatter every phonon.", "Wavevectors q are in the reciprocal axes of the conventional cell.", "The remaining notes are on the crystal's structure and ground state.", "The crystal lies 7 meV per atom above another structure of this formula, one from the Materials Project in space group P2_1/c, whose strongest bonds, judged by their lengths, form layers.", "A real form can lie above another if it is made at high pressure or temperature. DFT can also misrank two forms, as r²SCAN puts rutile above anatase, and hcp Co above bcc.", "The gap in r²SCAN+rVV10 is typically 20 to 30% too narrow, by our tests."], "caution": "Some of these results are doubtful; see the notes after them.", "values": {"conductivity_W_per_m_K": 5.6, "conductivity_by_axis_W_per_m_K": {"a": null, "b": null, "c": 16}, "isotopically_pure_conductivity_W_per_m_K": 5.6, "conductivity_in_100_nm_grains_W_per_m_K": 4.7, "lattice_thermal_diffusivity_mm2_per_s": 3.5, "isochoric_heat_capacity_MJ_per_m3_K": 1.6, "heat_carriers": {"median_free_path_nm": 12, "median_speed_km_per_s": 6.6, "median_lifetime_ps": 2.0, "percent_of_heat_capacity_that_carries_half_the_heat": 3.4}, "frequency_below_which_heat_is_carried_cm-1": {"50%": 146, "90%": 326}, "percent_of_heat_by_frequency_cm-1": {"0 to 50": 23, "50 to 100": 8, "100 to 150": 22, "150 to 200": 15, "200 to 250": 12, "250 to 300": 7, "300 to 350": 6, "350 to 400": 1, "400 to 450": 0, "450 to 500": 2, "over 500": 4}, "percent_of_heat_by_branch": {"1": 4, "2": 8, "3": 16, "4": 11, "5": 1, "6": 2, "7 to 18": 58}, "modes_that_carry_the_most_heat": [{"branch": 3, "at": "q = (1/13, 1/7, 1/13)", "equivalent_wavevectors": 8, "frequency_cm-1": 38, "speed_km_per_s": 7.9, "lifetime_ps": 16, "percent_of_heat": 2.6}, {"branch": 3, "at": "q = (1/13, 0, 1/13)", "equivalent_wavevectors": 4, "frequency_cm-1": 38, "speed_km_per_s": 8.1, "lifetime_ps": 25, "percent_of_heat": 2.3}, {"branch": 3, "at": "q = (2/13, 1/7, 1/13)", "equivalent_wavevectors": 8, "frequency_cm-1": 39, "speed_km_per_s": 7.6, "lifetime_ps": 12, "percent_of_heat": 1.5}, {"branch": 3, "at": "q = (0, 0, 1/13)", "equivalent_wavevectors": 2, "frequency_cm-1": 38, "speed_km_per_s": 8.1, "lifetime_ps": 27, "percent_of_heat": 1.5}, {"branch": 3, "at": "q = (0, 1/7, 1/13)", "equivalent_wavevectors": 4, "frequency_cm-1": 38, "speed_km_per_s": 7.9, "lifetime_ps": 14, "percent_of_heat": 1.4}, {"branch": 3, "at": "q = (2/13, 0, 1/13)", "equivalent_wavevectors": 4, "frequency_cm-1": 38, "speed_km_per_s": 7.9, "lifetime_ps": 14, "percent_of_heat": 1.0}, {"branch": 3, "at": "q = (1/13, 2/7, 1/13)", "equivalent_wavevectors": 8, "frequency_cm-1": 40, "speed_km_per_s": 7.1, "lifetime_ps": 6.1, "percent_of_heat": 0.7}, {"branch": 3, "at": "q = (3/13, 0, 1/13)", "equivalent_wavevectors": 4, "frequency_cm-1": 39, "speed_km_per_s": 7.7, "lifetime_ps": 8.4, "percent_of_heat": 0.5}], "heat_capacity_weighted_anharmonic_linewidth_percent_of_frequency": 4.8, "that_linewidth_without_four_phonon_scattering_percent": 2.2, "cubic_forces_at_classical_thermal_displacements_percent_of_harmonic": 21, "four_phonon_percent_of_heat_carrying_phonons_scattering": 29, "tunnelling_percent_of_conductivity": 3}, "structure": {"cell": {"a": 5.538, "b": 9.543, "c": 5.524}, "sites": [["Si", "4a", 0, 0, 0.25], ["S", "8j", 0.2109, 0.1184, 0]], "relaxed_in": "r²SCAN+rVV10", "starting_structure": "a measured one from the Crystallography Open Database"}, "ground_state": {"method": "r²SCAN+rVV10", "program": "dft", "energy_above_hull_meV_per_atom": 7, "magnetic_order": "none"}, "notes_on_the_results": {"notes": ["The lowest value by direction isn't settled, since much of it is tunnelling between modes, which this method overestimates across weakly bound layers or chains. So only the highest counts as a value. The middle principal value, 0.59, may be too high, since 20% of it is tunnelling between modes, which this method overestimates across weakly bound chains or molecules.", "The conductivity would be 73% higher without four-phonon scattering, and 6% lower in the relaxation-time approximation. The rise without four-phonon scattering is more than those collisions' share suggests, partly since it rests on modes with little other scattering, which are sampled coarsely.", "Our own correction for the longest sound waves, which phono3py's mesh samples poorly, gives 3% of the conductivity.", "At 600 K its phonons are strongly damped. Heat then also shifts their frequencies, which is left out, and can change the value by a third or more.", "A separate calculation of its harmonic spectrum, by frozen waves, found no imaginary mode at its own wavevectors."]}, "run_times": {"this_property": ["Drawing of randomly displaced supercells: 1 s on 4 vCPUs (AMD EPYC).", "r²SCAN+rVV10 single point, 72 runs: from 8 s (24 atoms, 18 k-points) to 31 s (30 atoms, 24 k-points) on 16 vCPUs, summing to 15 min.", "r²SCAN+rVV10 single point, 88 runs: from 16 s (18 atoms, 18 k-points) to 62 s (30 atoms, 2×2×2 k-mesh) on 4 vCPUs (AMD EPYC), summing to 35 min.", "r²SCAN DFPT permittivity and Born charges with their ground state (6 atoms, 72 k-points, 288-point k-mesh for the field's response in a reduced basis): 71 s on 4 vCPUs (AMD EPYC).", "phono3py and FourPhonon, phonon Boltzmann transport with three-phonon scattering and randomly sampled four-phonon processes, after a fit of force constants to given forces (6 atoms, 2,366 three-phonon q-points): 7.0 min on 16 vCPUs (AMD EPYC).", "Together these used 8.4 vCPU-hours."]}}